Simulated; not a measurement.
{"formula": "AgPuSe2", "space_group": "P-42_1m", "property": "effective masses", "method": {"name": "r²SCAN+rVV10 without spin–orbit coupling or phonons, as the bare bands' conductivity masses, averaged over each edge's carriers at 300 K", "program": "The DFT code and BoltzTraP2 26.3.1", "known_error": "We have no test on magnets or on bands as narrow as its electrons', whose masses depend strongly on the functional, and whose real carriers often hop as small polarons."}, "notes": ["A carrier's mass is the harmonic mean over directions.", "The distance to the next band is the least at one k-point, among the states within 0.1 eV of the edge.", "The masses are averaged over magnetic domains.", "A density-of-states mass is that of one band with both spins which would hold as many carriers.", "Spin–orbit coupling splits a degenerate valence top, and can make the holes' density-of-states mass lighter.", "The moments are held in their order, which a real crystal may have lost at 300 K. Another order, even of nearly the same energy, can halve or double a heavy mass.", "In reality an actinide's 5f bands are much changed by spin–orbit coupling and by correlation, which are left out, so the figures for any edge that is made of them are only a rough guide.", "The remaining notes are on the crystal's structure and ground state.", "A partly filled 5f shell has several states in r²SCAN, and a calculation can end in one that is up to 0.1 eV per atom above the lowest, with another gap and another ranking of the magnetic orders.", "r²SCAN puts the filled 5f levels of plutonium too high and the empty ones too low, so the real gap may be much wider than r²SCAN's.", "The ground state's two gaps alone don't show whether spin–orbit coupling has inverted the bands.", "With spin–orbit coupling a gap in r²SCAN+rVV10 is usually too narrow, unless the bands are inverted, so it needn't be nearer the real one than the gap without.", "r²SCAN+rVV10 can choose the wrong magnetic order, or give one to a crystal that really has none."], "caution": "Some of these results are doubtful; see the notes after them.", "values": {"electron_mass_mₑ": 4.1, "electron_masses_by_direction_mₑ": {"in the ab plane": 3.6, "along c": 5.7}, "electron_density_of_states_mass_mₑ": 5.0, "effective_density_of_conduction_states_at_300_K_per_cm3": 2.8e+20, "conduction_bottom_at": "Γ", "distance_to_the_next_conduction_band_of_its_spin_eV": 0.0, "distance_to_the_conduction_bottom_of_the_other_spin_eV": 0.6, "hole_mass_mₑ": 1.3, "hole_masses_by_direction_mₑ": {"in the ab plane": 1.2, "along c": 1.5}, "hole_density_of_states_mass_mₑ": 2.2, "effective_density_of_valence_states_at_300_K_per_cm3": 8e+19, "valence_top_at": "M", "distance_to_the_next_valence_band_of_its_spin_eV": 0.0, "distance_to_the_valence_top_of_the_other_spin_eV": 0.45}, "structure": {"cell": {"a": 6.842, "c": 4.349}, "sites": [["Ag", "2a", 0, 0, 0], ["Pu", "2c", 0, 0.5, 0.2227], ["Se", "4e", 0.2012, 0.7012, 0.73]], "relaxed_in": "r²SCAN+rVV10", "starting_structure": "a calculated one from the Alexandria database"}, "ground_state": {"method": "r²SCAN+rVV10", "program": "dft", "energy_above_hull_meV_per_atom": 14, "magnetic_order": "ferromagnetic", "kind_of_order_is_decided_in_this_method": false}, "notes_on_the_results": {"notes": ["Spin–orbit coupling, which is left out, takes much of r²SCAN+rVV10's gap, so the real masses may be far from these, and even several times lighter.", "Two bands of one spin meet at the valence top, to within 5 meV.", "HSE06 puts the valence top at Γ, so the holes' masses may differ from these.", "The gap of these bands, 0.50 eV, is well under HSE06's, 1.63, so their edges may be other states than the real ones, or have other shapes.", "The remaining notes are on the crystal's structure and ground state.", "The ground state's moments on plutonium are the spins alone, without the orbital moments that spin–orbit coupling brings. The real moments on plutonium, and their order, may be quite different, or they may vanish.", "A distortion to a lower symmetry strains the crystal by up to 0.4% and shifts atoms by up to 0.01 Å, which is averaged out in the structure that is given."]}, "run_times": {"this_property": ["r²SCAN+rVV10 single point with band energies, 6 runs (8 atoms, 180 k-points, spin-polarised): from 3.2 min (bands at 78 k-points) to 6.9 min (bands at 296 k-points) on 16 vCPUs (Intel Xeon), summing to 26 min.", "BoltzTraP2, band interpolation and Boltzmann transport (8 atoms, 12 bands, 593 irreducible k-points): 9 s on 4 vCPUs (AMD EPYC).", "Together these used 7.0 vCPU-hours."]}}